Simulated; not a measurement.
{"formula": "Cs2HgCl4", "space_group": "Pnma", "property": "the elastic constants, and the bulk, shear and Young's moduli", "method": {"name": "small strains, starting from the crystal as relaxed in r²SCAN", "program": "VASP 6.6.1", "run_in": "r²SCAN", "as_run": ["VASP strained the relaxed crystal, in r²SCAN."], "by_quantity": ["bulk modulus: r²SCAN, Hill's mean"], "in_general": "The cell is strained slightly along each independent direction, its atoms are relaxed, and the elastic constants are read from the stresses, in the ground state's own method and magnetic order. The moduli are Hill's means for a dense polycrystal at 0 K. They say how a perfect crystal gives at first, and nothing of when it yields or breaks. Our DFT code, VASP or ABINIT gives the forces and stresses, and our own scripts fit the constants to them. Outside our DFT code they also relax the atoms, and they correct VASP's stress for its cutoff."}, "notes": ["VASP strained the relaxed crystal, in r²SCAN."], "caution": "Some of these results are doubtful; see the notes after them.", "structure": {"cell": {"a": 9.939, "b": 7.553, "c": 13.663}, "sites": [["Cs", "4c", 0.0168, 0.25, 0.1776], ["Cs", "4c", 0.385, 0.25, 0.9249], ["Hg", "4c", 0.2886, 0.25, 0.575], ["Cl", "4c", 0.0353, 0.25, 0.9149], ["Cl", "4c", 0.1797, 0.25, 0.4064], ["Cl", "8d", 0.1747, 0.5129, 0.6513]], "relaxed_in": "r²SCAN", "starting_structure": "a calculated one from the Materials Project"}, "values": {"bulk_modulus_in_GPa": 10, "shear_modulus_in_GPa": 3, "Young's_modulus_in_GPa": 9}, "notes_on_the_results": {"notes": ["Elastic constants in GPa (atoms relaxed under strains of about 1%, x along a and y in the plane of a and b): C₁₁ = 32.0, C₁₂ = 7.7, C₁₃ = 6.7, C₂₂ = 17.7, C₂₃ = 6.2, C₃₃ = 10.8, C₄₄ = 1.2, C₅₅ = 4.3, C₆₆ = 2.2.", "A polycrystal, by Hill's mean: bulk modulus 10.3 GPa, shear modulus 3.4 GPa, Young's modulus 9.2 GPa, Poisson's ratio 0.35. The crystal is so anisotropic that the mean is only a rough guide, since Reuss's and Voigt's bounds put the shear modulus between 2.6 and 4.2 GPa."]}, "run_times": {"this_calculation": ["The learned potential PET-OMat, finite-difference Hessian to precondition DFT's relaxation, 7 runs (28 atoms): 13 to 14 s each on 4 vCPUs (AMD EPYC), summing to 93 s.", "VASP, r²SCAN relaxation in a fixed cell for the elastic constants, 6 runs (28 atoms, 24 k-points): from 18 min (4 steps) to 33 min (6 steps) on 32 vCPUs, summing to 2.7 h.", "VASP, r²SCAN relaxation in a fixed cell for the elastic constants (28 atoms, 24 k-points, 1 step): 7.4 min on 16 vCPUs (Intel Xeon).", "Together these used 88 vCPU-hours."]}}